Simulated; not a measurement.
{"formula": "Ca2AgSn5", "space_group": "I-42m", "property": "Bader charges", "method": {"name": "r²SCAN, with Bader's analysis of the density", "program": "our DFT code", "known_error": "In our tests on over 100 crystals, our DFT code's and VASP's mean charges of an element differed by 0.01 e in the median, and by about 0.3 e at most, in perchlorates, where our DFT code's match a calculation with all the electrons."}, "notes": ["A Bader charge is not an oxidation state: in a salt it's usually smaller, and in an alloy it also counts how the atoms share the space.", "Our own script averages the atoms' charges, and gives any maximum of the density on a bond between two like atoms of a non-metal or metalloid to those atoms.", "Electrons between the atoms, as in an electride, count as an atom's unless the density has a maximum there.", "The values leave out spin–orbit coupling.", "The remaining notes are on the crystal's structure and ground state.", "r²SCAN puts grey tin, the reference for Sn, about 0.1 eV per atom too far below white tin, the metal (against the real difference in Mehl et al., arXiv:2010.07168). So a metal's formation energy can be about 0.1 eV too high for each Sn atom, as our fit to measured intermetallics also finds, with a wide scatter. That changes its energy above the hull only where elemental Sn is a competing phase."], "values": {"mean_charges_e": {"Ca": 1.35, "Ag": -0.46, "Sn": -0.45}, "mean_basin_volumes_Å3": {"Ca": 14.6, "Ag": 24.9, "Sn": 31.0}}, "structure": {"cell": {"a": 6.849, "c": 8.907}, "sites": [["Ca", "4c", 0, 0.5, 0], ["Ag", "2a", 0, 0, 0], ["Sn", "2b", 0, 0, 0.5], ["Sn", "8i", 0.1989, 0.1989, 0.2448]], "relaxed_in": "r²SCAN", "starting_structure": "a calculated one from the Alexandria database"}, "ground_state": {"method": "r²SCAN", "program": "our DFT code", "energy_above_hull_meV_per_atom": 87, "magnetic_order": "none"}, "notes_on_the_results": {"notes": ["The remaining notes are on the crystal's structure and ground state.", "The crystal's relaxation began in space group Fmm2 with 8 atoms in the primitive cell, and ended within 0.03 Å of the higher symmetry of space group I-42m."]}, "run_times": {"this_property": ["Our DFT code, r²SCAN single point with Bader charges (8 atoms, 432 k-points): 58 s on 4 vCPUs (Intel Xeon)."]}}